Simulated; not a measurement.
{"subject": "Segregation of Cu in place of Rh to the coincidence interface of RhAl(110) with O-terminated α-quartz SiO2(0001)", "series": ["Guests in place of Rh at the coincidence interface of RhAl(110) with O-terminated α-quartz SiO2(0001), in which the guest changes", "Cu in place of Rh at the interfaces of RhAl (CsCl type), in which the other material or the faces that meet changes"], "method": "Plane-wave PAW r²SCAN, at a cutoff of 540 eV, with no spin–orbit coupling, zero-point energy or entropy. The periodic cell has 224 sites and one guest for every 1.25 nm² of the interface, 8.4 Å from its images. Its size is fixed, and its second interface, whose atoms are held, is 12.4 Å away across the RhAl. The learned potential PET-MAD proposed forms at the interface from 82 starts. r²SCAN relaxed 7 of those forms, mostly the likeliest to be lowest. The perfect crystal, in a cell of 128 sites, was searched likewise. Throughout, the perfect crystal included, the guest replaces one Rh atom. It may prefer another sort of site, which isn't compared here. A guest beside a vacancy wasn't tried, and a large one may lie lower there. Nor was it tried on the sites of the SiO2 or inside that, where it may lie lower. Relaxations ran to 0.015 eV/Å, looser than the program's default, on 3 k-points with a Gaussian smearing of 0.25 eV. Each energy is a single point on 21 k-points, at a smearing of 0.15 eV, with a search for lower electronic states, extrapolated to no smearing. In those the program solves a few k-points and interpolates to the rest, which isn't its default, and the search's trials take a coarser mesh. The other cells' meshes are about as dense. The other methods are such single points on r²SCAN's lowest structures, scaled to their own volume of RhAl: PBEsol (510 eV, lengths × 0.9977) and RPBE (510 eV, lengths × 1.0142). Neighbours are an element's atoms up to 1.25 times as far as its nearest. A segregation energy is a form's energy less that of the guest's lowest form in the perfect crystal, so a negative one means that the interface binds it. Whether the guest would dissolve or precipitate isn't tested.", "known_errors": "In our tests on 6 cases at interfaces, twice the area moved the lowest segregation energy by 0.04 eV on average (8% of the mean size, and at most 0.11 eV), and the change in the work of separation by 0.07 eV on average (8% of the mean size, and at most 0.18 eV). Harder searches on other potentials found a form over 0.05 eV lower, in the bulk or at the interface, in none of 20 random cases, and on the faces in 4 of 20. None of those tests had a compound wire or SiO2. ", "lab_check": "Too few measurements could be compared to pass or fail our segregation energies at interfaces. Against the only one, a loosely measured enthalpy at Al's interface with Al₂O₃, r²SCAN bound the guest too weakly, by 57% of the measured size.", "clean_interface": {"method": "r²SCAN", "surface_cells_of_wire_and_partner": [10, 6], "angle_between_their_shortest_lattice_vectors_deg": 0.0, "wire_strain_percent": 0, "partner_principal_strains_percent": [0.9, -1.1], "wire_thickness_A": 12.4, "partner_thickness_A": 11.0, "wire_atoms_in_a_full_layer": 20, "wire_atoms_added_at_the_interface": 2, "wires_outer_layers": [{"atoms": 2, "spacing_from_the_partners_first_layer_A": 0.04}, {"atoms": 20, "spacing_from_the_partners_first_layer_A": 2.06}], "pairs_across_the_interface": {"Al-O": {"shortest_A": 1.72, "within_2.24_A": {"pairs_per_nm2": 12.8, "mean_A": 1.83}}, "Al-Si": {"shortest_A": 2.69, "within_2.78_A": {"pairs_per_nm2": 0.8, "mean_A": 2.69}}, "Rh-O": {"shortest_A": 2.26, "within_2.5_A": {"pairs_per_nm2": 2.4, "mean_A": 2.31}}, "Rh-Si": {"shortest_A": 3.27}}, "work_of_separation_J_m2": 5.13, "parted_face": "The faces keep the interface's own arrangement or number of atoms, so they aren't both perfect.", "work_of_adhesion_against_a_perfect_face_J_m2": 4.9, "work_of_parting_one_layer_within_the_wire_J_m2": 3.95, "bonds_that_the_partners_bare_face_formed_A": {"O-O": [1.37, 1.61, 1.61, 1.61, 1.62]}, "partner": "Every layer of it has distorted, by 0.22 to 1.19 Å.", "found_by": "learned potentials' searches over translations and the number of the wire's formula units, with the lowest forms relaxed in r²SCAN. The orientation and termination were chosen, and the interface was kept sharp.", "antisites": "The clean interface already has Rh on a site of the crystal's Al (1.0 Å from the plane). Sites here are named by their atoms in the clean cell. So a guest or vacancy in such an atom's place is really on the other sublattice, and its binding includes that antisite's removal, while the other element in its place restores the crystal's order."}, "in_the_perfect_crystal": [{"form": "in place of Rh", "r²SCAN": {"site_without_the_guest": {"neighbours": "8 Al at a mean 2.58 Å and 6 Rh at a mean 2.98 Å", "Voronoi_volume_A3": 13.2}, "guest_to_neighbours_A": {"Al": [2.56, 2.56, 2.56, 2.56, 2.56, 2.56, 2.56, 2.56], "Rh": [2.98, 2.98, 2.98, 2.98, 2.98, 2.98]}, "guest_Voronoi_volume_A3": 13.0, "largest_move_of_the_host_A": 0.02, "guest_Bader_charge_e": -0.9}}], "at_the_interface": [{"form": "in place of Rh, 1.0 Å from the plane (the roomiest site)", "such_places_per_nm2": 0.8, "r²SCAN": {"site_without_the_guest": {"neighbours": "6 Rh at a mean 2.67 Å, 5 Al at a mean 2.96 Å and 4 O at a mean 3.39 Å", "Voronoi_volume_A3": 17.1}, "guest_to_neighbours_A": {"Rh": [2.56, 2.61, 2.63, 2.63, 2.63, 2.64], "Al": [2.81, 2.96, 2.96, 3.03, 3.04], "O": [3.13, 3.39, 3.4, 3.83]}, "guest_Voronoi_volume_A3": 16.6, "largest_move_of_the_host_A": 0.06, "guest_Bader_charge_e": 0.1, "segregation_energy_eV": -2.85}}, {"form": "in place of Rh, 1.3 Å from the plane", "such_places_per_nm2": 0.8, "r²SCAN": {"site_without_the_guest": {"neighbours": "6 Al at a mean 2.57 Å, 3 O at a mean 3.17 Å and 4 Rh at a mean 2.92 Å", "Voronoi_volume_A3": 15.6}, "guest_to_neighbours_A": {"Al": [2.43, 2.53, 2.64, 2.71, 2.73, 2.79], "Rh": [2.71, 2.8, 2.82, 3.03], "O": [2.84, 3.08, 3.45]}, "guest_Voronoi_volume_A3": 15.8, "largest_move_of_the_host_A": 0.12, "guest_Bader_charge_e": -0.48, "segregation_energy_eV": -1.45}}, {"form": "in place of Rh, 1.3 Å from the plane", "such_places_per_nm2": 0.8, "r²SCAN": {"site_without_the_guest": {"neighbours": "1 O at a mean 2.32 Å, 6 Al at a mean 2.56 Å and 4 Rh at a mean 2.95 Å", "Voronoi_volume_A3": 14.1}, "guest_to_neighbours_A": {"O": [2.13], "Al": [2.49, 2.55, 2.55, 2.65, 2.72, 2.75], "Rh": [2.74, 2.85, 2.88, 3.14]}, "guest_Voronoi_volume_A3": 14.1, "largest_move_of_the_host_A": 0.18, "guest_Bader_charge_e": -0.37, "segregation_energy_eV": -1.43}}, {"form": "in place of Rh, 1.3 Å from the plane", "such_places_per_nm2": 0.8, "r²SCAN": {"site_without_the_guest": {"neighbours": "1 O at a mean 2.34 Å, 6 Al at a mean 2.55 Å and 4 Rh at a mean 2.95 Å", "Voronoi_volume_A3": 14.1}, "guest_to_neighbours_A": {"O": [2.16], "Al": [2.47, 2.54, 2.59, 2.68, 2.7, 2.72], "Rh": [2.77, 2.8, 2.94, 3.06]}, "guest_Voronoi_volume_A3": 14.2, "largest_move_of_the_host_A": 0.17, "guest_Bader_charge_e": -0.41, "segregation_energy_eV": -1.4}}, {"form": "in place of Rh, 1.3 Å from the plane", "such_places_per_nm2": 0.8, "r²SCAN": {"site_without_the_guest": {"neighbours": "7 Al at a mean 2.64 Å, 2 O at a mean 2.85 Å, 4 Rh at a mean 2.92 Å and 1 Si at a mean 3.37 Å", "Voronoi_volume_A3": 14.2}, "guest_to_neighbours_A": {"Al": [2.44, 2.5, 2.69, 2.72, 2.73, 2.82, 2.89], "Rh": [2.7, 2.71, 2.76, 3.06], "O": [2.73, 3.13, 3.28]}, "guest_Voronoi_volume_A3": 14.4, "largest_move_of_the_host_A": 0.13, "guest_Bader_charge_e": -0.55, "segregation_energy_eV": -1.38}}, {"form": "in place of Rh, 1.4 Å from the plane", "such_places_per_nm2": 0.8, "r²SCAN": {"site_without_the_guest": {"neighbours": "5 Al at a mean 2.53 Å, 5 Rh at a mean 2.85 Å and 3 O at a mean 3.26 Å", "Voronoi_volume_A3": 15.7}, "guest_to_neighbours_A": {"Al": [2.42, 2.51, 2.57, 2.68, 2.73], "Rh": [2.55, 2.73, 2.78, 2.86, 3.03], "O": [3.01, 3.14, 3.59]}, "guest_Voronoi_volume_A3": 15.6, "largest_move_of_the_host_A": 0.12, "guest_Bader_charge_e": -0.55, "segregation_energy_eV": -1.38}}, {"form": "in place of Rh, 3.3 Å from the plane (the tightest site)", "such_places_per_nm2": 0.8, "r²SCAN": {"site_without_the_guest": {"neighbours": "8 Al at a mean 2.60 Å and 6 Rh at a mean 2.94 Å", "Voronoi_volume_A3": 13.3}, "guest_to_neighbours_A": {"Al": [2.6, 2.6, 2.61, 2.61, 2.62, 2.62, 2.68, 2.78], "Rh": [2.7, 2.79, 2.94, 2.94, 2.97, 2.99]}, "guest_Voronoi_volume_A3": 13.5, "largest_move_of_the_host_A": 0.09, "guest_Bader_charge_e": -0.49, "segregation_energy_eV": -0.53}}], "lowest_form": {"segregation_energy_eV": {"r²SCAN": -2.85, "PBEsol": -2.75, "RPBE": -2.65}, "agreement": "The methods agree on the sign. In r²SCAN, PBEsol and RPBE the interface binds the guest. They span 0.20 eV, or 7% of the largest."}, "cohesion": {"method": "The cell is parted between its two materials by 13 Å of vacuum, with a dipole correction, and relaxed. The change in the work of separation is the guest's energy on the faces less that in its lowest form at the interface (Rice and Wang's measure), so a positive one strengthens it and a negative one embrittles it. This is ideal brittle parting, with no plasticity, and it matters only as far as the guest gathers there. r²SCAN relaxed 1 of the potential's forms on the faces. The two materials stay joined at the cell's second interface.", "lab_check": "This sort missed its lab check, of the sign of a guest's effect on adhesion. With the guest in the lowest form that counted on either face, r²SCAN (in some cases r²SCAN+rVV10) had the right sign in 12 of 13 cases where it lowers a measured adhesion, and in 6 of 11 where it raises one (3 of 11 before we found values on oxides' faces unsound, and stopped counting them). With the guest kept on the wire's face those were 9 of 13 and 9 of 11. Most of the measurements are loose, and a bare face can be far more reactive than a real one.", "doubts": ["The bare oxygen-rich face is far more reactive than a real one, and the lowest way of pairing its oxygens wasn't searched for.", "Some of these results are doubtful; see the notes after them."], "with_the_guest_on_the_face_of_the_wire": {"form": "in place of Rh, 1.7 Å beneath the outermost plane of the face of RhAl, though open to the vacuum", "r²SCAN": {"site_without_the_guest": {"neighbours": "3 Al at a mean 2.69 Å and 6 Rh at a mean 2.73 Å"}, "guest_to_neighbours_A": {"Al": [2.47, 2.92, 2.98, 2.99, 3.04], "Rh": [2.59, 2.6, 2.65, 2.67, 2.69, 2.71]}, "largest_move_of_the_host_A": 0.11, "guest_Bader_charge_e": -0.04, "change_in_work_function_eV": -0.03, "segregation_energy_eV": -2.45}, "change_in_work_of_separation_eV_per_guest": {"r²SCAN": 0.4, "PBEsol": 0.39, "RPBE": 0.42}, "at_this_coverage": {"r²SCAN": {"J_m2": 0.05, "percent_of_the_clean_work": 1.0}}, "agreement": "The methods agree on the sign. In r²SCAN, PBEsol and RPBE it raises the work of this parting, which may not be the easiest. They span 0.03 eV, or 7% of the largest."}, "with_the_guest_on_the_face_of_the_other_material": "No value is given. That parting may be the easier one.", "notes_on_the_results": {"doubts": ["In r²SCAN, PBEsol and RPBE, on the faces, the cell without the guest is magnetic, and the guest can change its moments.", "The clean RhAl parts more easily within itself, so this isn't where the joint would break, and its own atoms may also gain by staying on the other face.", "So its faces are metastable, and the value of a guest that disturbs them is unsure by up to about 2.0 eV."]}}, "structure": {"about": "The lowest form at the interface, relaxed in r²SCAN, in Å, from the guest outwards. The interface is normal to z.", "cell": [[0.0, 8.425, 0.0], [-14.893, 0.0, 0.0], [0.569, 0.2, 23.412]], "atoms": "Cu 0.00 0.00 0.00; Rh -1.41 -2.13 -0.19; Rh 1.46 2.15 -0.21; Rh -1.46 0.02 -2.18; Rh -1.46 2.18 -0.17; Rh 1.55 0.02 -2.13; Rh 1.51 -2.17 -0.04; Al -2.81 0.00 0.13; Al 0.09 -2.07 -2.11; Al 2.95 0.01 0.17; Al 0.04 2.12 -2.16; Al -0.46 -2.23 2.01; O 1.11 -1.65 2.43; O -2.75 0.17 1.98; O 2.82 0.27 1.89; O -1.22 2.12 2.94; Si 2.25 -0.67 3.04; Al -2.70 2.01 2.09; Al 0.01 4.19 0.24; Al 0.04 0.03 -4.19; Al 3.01 -2.07 -2.07; Al -2.99 -2.07 -2.10; Al -2.94 2.15 -2.10; O -1.67 -1.86 3.44; Al 3.01 2.15 -2.12; Si -3.17 -1.06 2.97; O 1.57 0.15 4.26; O -0.08 -4.03 2.14; Si -0.30 3.34 3.37; Rh -4.38 -2.05 0.00; Rh -4.42 2.09 -0.12; Rh -4.43 0.04 -2.09; Rh 1.53 -4.16 -2.11; Rh 4.46 2.06 -0.15; Rh -1.46 -4.17 -2.15; O 1.09 2.76 3.94; Rh -1.46 -2.07 -4.23; Rh 1.54 -2.07 -4.22; Rh 4.48 -2.10 -0.16; Rh -1.45 2.15 -4.25; Rh 1.53 2.14 -4.23; Rh 4.52 0.06 -2.11; Al -2.90 -4.13 0.31; O 3.58 3.26 1.62; Al -2.95 0.04 -4.18; Al 3.02 0.03 -4.17; O -4.15 -2.06 2.25; Al 3.00 -4.20 0.20; O 3.46 -1.56 3.66; Si 1.14 1.51 4.98; O -3.25 3.86 2.13; O -3.60 -0.29 4.34; O -4.12 2.10 3.43; Si -1.46 -2.69 4.92; O -0.32 1.32 5.64; Al -5.86 0.04 0.36; Al 0.03 -4.18 -4.18; Al 5.97 0.09 0.15; O -0.32 -2.00 5.80; O -1.01 4.25 4.53; Si -4.03 1.18 4.83; Rh -4.43 -4.15 -2.08; Rh -4.44 -2.06 -4.21; Rh -1.45 0.05 -6.30; Rh 1.53 0.03 -6.29; Rh -4.43 2.16 -4.21; Rh 4.51 -4.18 -2.09; Rh 4.51 -2.06 -4.21; Rh 4.51 2.15 -4.21; Si 4.73 3.58 2.74; Si 3.57 -2.76 4.73; O 2.13 -2.93 5.46; Al -5.89 -2.04 -2.03; Si -4.73 3.59 2.85; O -6.25 0.22 2.09; Al -2.94 -4.17 -4.18; Al 3.02 -4.17 -4.16; O 6.38 -0.91 1.57; Al -5.93 2.16 -2.11; Al 0.03 -2.08 -6.32; Al 5.98 -2.06 -2.11; Al 6.00 2.16 -2.07; Al 0.04 2.14 -6.36; O -2.91 1.83 5.79; O 2.20 1.88 6.13; O 5.46 2.27 3.35; O -2.90 -2.71 5.59; O -5.75 3.42 1.63; O 4.00 -4.12 3.99; Si -1.53 1.69 6.63; Si 1.06 -2.45 6.56; Al -5.93 -4.08 0.11; O 4.60 0.98 5.46; Al -5.91 0.05 -4.16; Al -2.93 -2.06 -6.34; Al 6.01 0.05 -4.15; Al -2.94 2.14 -6.35; Al 3.02 -2.08 -6.33; Al 3.02 2.13 -6.33; O 5.85 -3.99 1.95; Al 6.03 -4.19 0.21; Si 5.92 1.35 4.60; O 1.59 -1.17 7.39; Rh -7.38 2.12 -0.16; Rh -7.40 0.04 -2.09; Rh 1.52 -4.18 -6.28; Rh -4.43 0.04 -6.29; Rh -1.45 -4.19 -6.31; Rh 4.51 0.04 -6.26; Rh 7.44 -2.11 -0.15; Si 3.68 1.57 6.64; O 6.68 0.06 4.01; O -5.48 1.18 5.47; O -6.83 -2.02 3.37; O 4.67 -2.44 5.86; O -1.66 0.51 7.72; O -5.45 -4.14 4.11; Si 7.46 -0.64 2.77; Si -4.12 -2.32 6.58; O -1.21 3.07 7.41; O -5.46 -2.11 5.71; O -3.82 -0.91 7.32; Al -5.91 -4.16 -4.15; Al 0.04 0.01 -8.40; Al 6.00 -4.17 -4.16; Si -6.39 -2.89 4.64; O 0.80 -3.67 7.57; O 3.62 0.49 7.83; Rh -7.40 -4.14 -2.10; Rh -4.43 -4.16 -6.28; Rh -7.40 -2.05 -4.20; Rh 1.51 -2.11 -8.36; Rh -1.46 -2.06 -8.38; Rh 4.51 -4.17 -6.26; Rh -7.40 2.16 -4.20; Rh -1.44 2.11 -8.44; Rh 1.53 2.13 -8.42; Si -2.72 -0.48 8.43; O 4.26 2.95 7.23; Al 3.01 0.03 -8.38; Si 2.60 -0.55 8.50; Al -5.93 -2.06 -6.33; Al -5.91 2.15 -6.32; Al 6.01 -2.07 -6.30; Al -2.93 0.04 -8.47; Al 5.99 2.14 -6.32; Si -0.10 3.71 8.40; O 6.95 2.07 5.63; O -1.97 -1.82 8.91; Si 6.12 -2.69 6.51; O 0.86 2.54 8.99; Al 0.03 -4.18 -8.43; Si -6.60 1.78 6.48; O -4.24 -3.51 7.65; O 7.16 -3.32 5.43; Rh -7.40 0.06 -6.27; Rh -4.43 -2.06 -8.39; Rh -4.43 2.14 -8.39; Rh 4.51 2.12 -8.36; O 6.61 -1.25 7.04; Rh 4.53 -2.09 -8.36; O 1.75 0.19 9.66; Al 3.02 -4.20 -8.35; Al -2.94 -4.18 -8.40; O -6.07 3.18 7.09; O 3.50 -1.72 9.16; O -4.22 2.56 8.87; O -3.40 0.25 9.69; O -6.79 0.75 7.70; Al 5.99 0.02 -8.37; Al -5.95 0.03 -8.41; Si 1.14 1.56 10.24; Si -5.14 3.74 8.29; Rh 1.53 -0.16 -10.33; O -0.79 -3.98 9.65; Si 5.10 3.61 8.44; Rh -1.35 -0.10 -10.43; O 6.01 -3.65 7.81; Rh -7.40 -4.17 -6.27; Si -1.30 -2.54 10.18; O -0.11 -1.63 10.76; Al 0.07 2.16 -10.69; Si -3.80 1.73 10.21; Al 3.07 -2.09 -10.43; Si 7.36 -0.55 8.28; Al -5.93 -4.17 -8.42; Al 5.99 -4.18 -8.38; Al -2.98 -1.99 -10.53; O -6.50 -1.59 8.94; O 4.08 4.20 9.56; O 6.02 2.50 9.16; Si 3.59 -2.87 10.27; Rh 4.49 -0.07 -10.33; Rh -1.46 -4.23 -10.35; Al -2.86 2.09 -10.72; Rh -4.50 0.00 -10.37; Rh 1.58 -4.25 -10.35; Rh -7.40 -2.07 -8.36; O 6.32 -0.09 9.44; O -0.10 1.44 11.28; Rh -7.39 2.15 -8.39; O -2.61 2.46 10.98; Al 0.41 -2.20 -11.36; O 2.19 -3.00 11.07; Al 3.15 1.98 -11.14; O 2.15 2.24 11.37; Rh 4.43 4.03 -10.33; Si 6.02 1.29 10.24; O -6.04 -4.10 9.48; O -2.30 -2.79 11.43; Rh -4.43 -4.26 -10.33; O 4.61 1.21 11.04; Si -6.32 -2.66 10.15; Al -5.91 -2.08 -10.60; Al 6.04 2.16 -10.52; Al -5.99 2.19 -10.65; O -5.11 -2.19 11.10; O -5.00 1.52 11.28; O 4.64 -2.44 11.49; Al 5.80 -2.17 -11.06; Rh -7.54 -0.15 -10.36; Rh -7.48 -4.21 -10.36; O 7.14 1.58 11.37; O 7.24 -2.82 11.07"}, "run_times": ["relaxations with the learned potential PET-MAD, which propose the guest's sites, 3 runs (128 to 224 atoms): 38 to 973 s each on 16 vCPUs (AMD EPYC).", "r²SCAN relaxation, 2 runs (128 atoms): 124 to 178 s each on 8 vCPUs (AMD EPYC, Intel Xeon).", "r²SCAN single point, with a search for lower electronic states, in the DFT code, 4 runs (128 to 224 atoms): 39 to 127 s each on one H200.", "r²SCAN single point, with a search for lower electronic states, in the DFT code (128 atoms): 561 s on 16 vCPUs (AMD EPYC 9755).", "PBEsol stresses of the perfect crystal, for its lattice, in the DFT code (2 atoms): 10 s on 16 vCPUs (AMD EPYC).", "PBEsol single point, with a search for lower electronic states, in the DFT code (128 atoms): 90 s on 16 vCPUs (AMD EPYC).", "PBEsol single point, with a search for lower electronic states, in the DFT code, 3 runs (128 to 224 atoms): 21 to 78 s each on one H200.", "RPBE stresses of the perfect crystal, for its lattice, in the DFT code (2 atoms): 8 s on 16 vCPUs (AMD EPYC).", "RPBE single point, with a search for lower electronic states, in the DFT code (128 atoms): 107 s on 16 vCPUs (Intel Xeon).", "RPBE single point, with a search for lower electronic states, in the DFT code, 3 runs (128 to 224 atoms): 27 to 73 s each on one H200.", "r²SCAN relaxation, 2 runs (224 atoms): 18 to 46 s each on one H200.", "r²SCAN relaxation, 9 runs (224 atoms): 236 to 998 s each on 16 vCPUs (AMD EPYC 9755, Intel Xeon).", "r²SCAN single point, with a search for lower electronic states, in the DFT code, 8 runs (224 atoms): 60 to 136 s each on one H100.", "PBEsol single point, with a search for lower electronic states, in the DFT code, 2 runs (224 atoms): 34 to 86 s each on one H100.", "RPBE single point, with a search for lower electronic states, in the DFT code, 2 runs (224 atoms): 36 to 80 s each on one H100.", "r²SCAN relaxation, 2 runs (224 atoms): 38 to 50 s each on one H100."]}